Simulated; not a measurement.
{"formula": "ZnCO3", "space_group": "R-3c", "property": "the elastic constants, and the bulk, shear and Young's moduli", "method": {"name": "small strains, starting from the crystal as relaxed in MS2", "program": "VASP 6.6.1", "run_in": "MS2", "as_run": ["VASP strained the relaxed crystal, in MS2."], "by_quantity": ["bulk modulus: MS2, Hill's mean"], "in_general": "The cell is strained slightly along each independent direction, its atoms are relaxed, and the elastic constants are read from the stresses, in the ground state's own method and magnetic order. The moduli are Hill's means for a dense polycrystal at 0 K. They say how a perfect crystal gives at first, and nothing of when it yields or breaks. Our DFT code, VASP or ABINIT gives the forces and stresses, and our own scripts fit the constants to them. Outside our DFT code they also relax the atoms, and they correct VASP's stress for its cutoff."}, "notes": ["VASP strained the relaxed crystal, in MS2."], "values": {"bulk_modulus_in_GPa": 133, "shear_modulus_in_GPa": 54, "Young's_modulus_in_GPa": 143}, "structure": {"cell": {"a": 4.643, "c": 14.938}, "sites": [["Zn", "6b", 0, 0, 0], ["C", "6a", 0, 0, 0.25], ["O", "18e", 0.2769, 0, 0.25]], "relaxed_in": "MS2", "starting_structure": "a measured one from the Crystallography Open Database"}, "notes_on_the_results": {"notes": ["Elastic constants in GPa (atoms relaxed under strains of about 1%, x along a and y in the plane of a and b): C₁₁ = 257, C₁₂ = 120, C₁₃ = 82.3, C₃₃ = 162, C₄₄ = 40.7, C₁₄ = 4.5.", "A polycrystal, by Hill's mean: bulk modulus 133 GPa, shear modulus 54.1 GPa, Young's modulus 143 GPa, Poisson's ratio 0.32."]}, "run_times": {"this_calculation": ["The learned potential PET-OMat, finite-difference Hessian to precondition DFT's relaxation, 4 runs (10 atoms): 8 to 10 s each on 4 vCPUs (Intel Xeon), summing to 36 s.", "VASP, MS2 relaxation in a fixed cell for the elastic constants, 4 runs (10 atoms, 200 k-points): from 3.3 min to 5.2 min (both of those: 3 steps) on 16 vCPUs (AMD EPYC), summing to 17 min.", "Together these used 4.5 vCPU-hours."]}}